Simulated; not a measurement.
{"formula": "Na6CoS4", "space_group": "P6_3mc", "property": "refractive index and optical absorption", "method": {"name": "r²SCAN by independent particles, moved to HSE06's gap, without excitons, local fields, phonons or spin–orbit coupling", "program": "dft", "known_error": "We have no test on magnets, and in our tests on 54 other crystals with direct gaps over 1.2 eV, it missed the refractive index measured below the gap by 3% on average."}, "notes": ["In a magnet one shift for all transitions is crude, and those within an ion's own shell, which colour many such crystals, are missing.", "HSE06 can open a false gap in a magnetic chalcogenide, pnictide or intermetallic compound of V, Cr, Fe, Co or Ni that is really a metal, or make a real gap far too wide: in one of our tests three times the measured one.", "The onsets share the error of HSE06's gap. In our tests on 44 magnetic insulators of 3d metals, HSE06 missed the measured gap, mostly an edge of absorption, by 0.7 eV on average, and was usually too wide.", "The remaining notes are on the crystal's structure and ground state.", "r²SCAN can choose the wrong magnetic order, or give one to a crystal that really has none."], "caution": "Some of these results are doubtful; see the notes after them.", "structure": {"cell": {"a": 8.859, "c": 6.85}, "sites": [["Na", "6c", 0.1472, 0.8528, 0], ["Na", "6c", 0.4696, 0.5304, 0.3273], ["Co", "2b", "1/3", "2/3", 0.7115], ["S", "2b", "1/3", "2/3", 0.0507], ["S", "6c", 0.1893, 0.8107, 0.6044]], "relaxed_in": "r²SCAN", "starting_structure": "a measured one from the Crystallography Open Database"}, "values": {"refractive_index_at_long_wavelengths": 1.88, "electronic_permittivity": 3.54, "refractive_index_at_589_nm": 1.95, "refractive_index_at_589_nm_by_polarisation": {"across c": 1.95, "along c": 1.94}, "birefringence_at_long_wavelengths": 0.01, "birefringence_at_589_nm": 0.011, "abbe_number": 17, "onset_of_direct_absorption_at_1_per_μm_eV": 3.31, "onset_above_band_gap_eV": 0.06, "onset_of_direct_absorption_at_10_per_μm_eV": 3.49, "direct_absorption_at_589_nm_per_μm": 0, "efficiency_of_an_ideal_solar_cell_0.5_μm_thick_by_direct_absorption_percent": 2.2}, "ground_state": {"method": "r²SCAN", "program": "dft", "energy_above_hull_meV_per_atom": 0, "magnetic_order": "antiferromagnetic"}, "notes_on_the_results": {"notes": ["Every transition is moved up by 1.54 eV, which makes the least direct gap 3.26 eV, as in HSE06. That is also its band gap.", "The transition across r²SCAN's least direct gap is weak: its Kane energy 2|p|²/m is 0.02 eV, as a mean over polarisations (0.04 across c and 0.00 along c). The first transition at that point whose mean Kane energy is 1 eV or more lies 2.23 eV higher.", "The polarisations' onsets lie close together: their spread, from where one reaches 1 per μm to where all do, is 0.07 eV.", "Up to 10 eV, the mean ε₂, smoothed, has 7 peaks, of which the lowest in energy and the most prominent are 1.1 at 3.5 eV, 3.0 at 6.0 eV, 5.4 at 7.2 eV and 5.1 at 8.0 eV.", "The order of its spins splits polarisations that the given structure makes alike, so the spread of the onsets is unsure, and the birefringence may owe something to that order.", "The remaining notes are on the crystal's structure and ground state.", "Without a U, the gap in r²SCAN of a compound with moments on an open d shell can be several times too narrow."]}, "run_times": {"this_property": ["HSE06 single point with band energies (44 atoms, 8 k-points, bands at 4 k-points, spin-polarised): 2.0 min on 32 vCPUs (AMD EPYC).", "r²SCAN single point with independent-particle optics, 2 runs (44 atoms, 108 k-points, spin-polarised): 3.9 min (1 k-point for the optics, 91 empty bands) and 2.4 h (196 empty bands) on 16 vCPUs (AMD EPYC).", "Together these used 40 vCPU-hours."]}}